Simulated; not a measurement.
{"formula": "CsLaNb2O7", "space_group": "P4/mmm", "property": "dielectric response", "method": {"name": "r²SCAN perturbation theory, at 0 K", "program": "dft", "known_error": "In our tests against measurements, in r²SCAN, electronic permittivities under 5, in transition metals' compounds, were typically 10% off (4 crystals), and static ones over 40 were from 6 to 130% too high, the largest worst (8, mostly measured at room temperature)."}, "notes": ["The indices and the reflectance, at normal incidence, hold well below the gap and above the vibrations, and the polarisability is by Clausius and Mossotti's relation. A single permittivity is a mean over directions, and the single index and the reflectance follow from the mean electronic permittivity. The principal indices are listed lowest first, and the birefringence is their spread.", "Tensors have x along a and y in the plane of a and b, and a Born tensor is that of the atom at its site's listed position, with a row for each direction of the field. An element's sites are numbered in the structure's order.", "The listed frequencies are harmonic, at Γ and transverse, with each degenerate set given once. Stability away from Γ wasn't calculated.", "The remaining notes are on the crystal's structure and ground state.", "The gap in r²SCAN is typically 20 to 30% too narrow, by our tests."], "structure": {"cell": {"a": 3.901, "c": 11.359}, "sites": [["Cs", "1a", 0, 0, 0], ["La", "1b", 0, 0, 0.5], ["Nb", "2h", 0.5, 0.5, 0.3002], ["O", "1d", 0.5, 0.5, 0.5], ["O", "2h", 0.5, 0.5, 0.1441], ["O", "4i", 0, 0.5, 0.3372]], "relaxed_in": "r²SCAN", "starting_structure": "a measured one from the Crystallography Open Database"}, "values": {"static_permittivity": 88.0, "electronic_permittivity": 4.25, "ionic_permittivity": 83.8, "refractive_index": 2.06, "principal_refractive_indices": [1.963, 2.111, 2.111], "birefringence": 0.148, "reflectance_below_the_gap": 0.12, "electronic_polarisability_Å3_per_formula_unit": 21.5, "static_permittivity_tensor": [[126, 0, 0], [0, 126, 0], [0, 0, 12.9]], "electronic_permittivity_tensor": [[4.45, 0, 0], [0, 4.45, 0], [0, 0, 3.85]], "born_charges_e": [{"site": "Cs", "mean": 1.52, "tensor": [[1.35, 0, 0], [0, 1.35, 0], [0, 0, 1.84]]}, {"site": "La", "mean": 4.0, "tensor": [[4.46, 0, 0], [0, 4.46, 0], [0, 0, 3.09]]}, {"site": "Nb", "mean": 6.43, "tensor": [[7.06, 0, 0], [0, 7.06, 0], [0, 0, 5.16]]}, {"site": "O1", "mean": -2.76, "tensor": [[-2.71, 0, 0], [0, -2.71, 0], [0, 0, -2.86]]}, {"site": "O2", "mean": -1.98, "tensor": [[-1.19, 0, 0], [0, -1.19, 0], [0, 0, -3.55]]}, {"site": "O3", "mean": -2.92, "tensor": [[-5.46, 0, 0], [0, -1.96, 0], [0, 0, -1.32]]}], "infrared_active_frequencies_cm-1": [41, 59, 62, 160, 178, 191, 250, 427, 515, 602, 849], "permittivity_that_each_adds": [20.9, 38.5, 2.04, 16.1, 0.07, 3.62, 0.39, 0.47, 0.25, 1.14, 0.2], "other_optical_frequencies_cm-1": [101, 145, 183, 203, 276, 305, 467, 589, 931], "highest_polar_longitudinal_frequency_cm-1": 926}, "measured": ["Measured: highest zone-centre phonon 930 cm⁻¹ (powder, Raman)."], "ground_state": {"method": "r²SCAN", "program": "dft", "energy_above_hull_meV_per_atom": 10, "magnetic_order": "none"}, "notes_on_the_results": {"notes": ["Of the 83.8 that the ions add to the mean permittivity, 38.5 comes from the vibration at 59 cm⁻¹ (kinetic energy 33% O, 27% Cs, 22% La and 18% Nb), 20.9 from that at 41 cm⁻¹ (49% Cs and 47% La) and 16.1 from that at 160 cm⁻¹ (71% O and 28% Nb). The polar vibrations' mean frequency, weighted by what each adds and taken over inverse squares, is 58 cm⁻¹.", "The lowest optical vibration's kinetic energy is 49% Cs and 47% La, and the highest one's 85% O and 15% Nb.", "The structure's symmetry forbids piezoelectricity."]}, "run_times": {"this_property": ["r²SCAN DFPT Γ-point phonons, permittivity and Born charges with their ground state (11 atoms, 100 k-points, 400-point k-mesh for the field's response in a reduced basis): 3.0 min on 16 vCPUs (Intel Xeon)."]}}